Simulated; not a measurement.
{"property": "core-level binding energies and their shifts (XPS)", "surface": "bare amorphous Al₂O₃", "species": "SiH2Cl2 (dichlorosilane), adsorbed whole. 1 of its Cl is bonded to 1 Al of the surface.", "series": ["Core levels after adsorption of the chlorosilanes on bare amorphous Al₂O₃, changing the number of Cl", "Core levels after adsorption of SiH2Cl2 on bare Al₂O₃, changing its form and face", "Core levels after adsorption of SiH2Cl2 on amorphous Al₂O₃, changing how the surface is ended"], "slab": "The slab was cut from a glass that the learned potential PET-MAD-S 1.6 quenched from the melt, and that r²SCAN+rVV10 relaxed to zero stress. Its lower part is held, and carries three split water molecules. That potential placed the water, and annealed the slab, and r²SCAN+rVV10 then chose among several forms. Here its cell has 36 Al, 57 O, 8 H, Si and 2 Cl in all, on 1.11 nm², which makes 0.90 of the added species per nm². This is one patch of 1.1 nm² of one glass, whose sites differ from each other and from other patches'.", "definition": "A binding energy is the energy that takes one electron out of that atom's core shell, with the other electrons relaxed and the nuclei held, as in the main line of an X-ray photoelectron spectrum (XPS). It counts from the clean face's vacuum level, with the substrate's own lines held where they are on the clean face, as spectra are aligned in practice. A measured spectrum counts from the sample's Fermi level, and so lies several eV lower, so it's the distances between the lines here, the substrate's included, that compare with one. A shift is this line less the other, so that a positive one is a higher binding energy. Its initial-state part is the change in the depth of the shell's Kohn–Sham level without a hole, and its final-state part is the rest, which is negative where the hole is better screened. Satellites, multiplets and vibrations are left out.", "method": "Plane-wave PAW DFT in VASP 6.6.1, in r²SCAN, HSE06 and PBEsol, all on that one structure, with a cutoff of 450 eV, real-space projectors, Gaussian smearing of 0.05 eV, the Γ point, and the Coulomb kernel cut off across the vacuum. The PAW files are Al_GW, O, H, Si_GW and Cl_GW. Each energy is the difference of two self-consistent total energies, with and without the hole (ΔSCF). The hole is spherical and has no spin, and the rest of the core is frozen. The runs have no spin. The electron leaves the slab. Our own classical correction turns the thin slab, with a hole in every cell, into a thick solid with one hole. It treats the hole as a charge in a layered dielectric (after Komsa and Pasquarello, Phys. Rev. Lett. 110, 095505, 2013), whose permittivity is the slab's own answer to a field in r²SCAN. With a hole the bands' fillings are held, with few or no empty bands, so VASP's warnings of too few bands and of their order are expected. The energy is minimised until a step gains under 3 meV, or for at most 16 steps (twice, if those still gain over 30), in PBEsol from the ground state's orbitals, and then in each other functional from the last one's. That aims at the state which grows out of the ground state, though where the hole pulls an empty level down, electrons can drift into it. Charges are Bader's, from critic2, and count the hole's own. They're only a rough guide to a shift, since a hole makes its atom's basin swell, and the border between two atoms of one element moves easily. So a species' gain of Bader electrons overstates what the hole draws from the slab, most of all where its atom is bonded to the surface. A bond here is a distance within about 0.4 Å of the sum of two covalent radii.", "scale": "The calculation gives only differences, so each functional is made to match one measured line of each element, which no shift depends on: Si 2p3/2 at 107.1 eV in SiH4 gas (our estimate from the 107.3 eV that Ozaki et al., 2016 give for Si 2p, which we take for the doublet's centre); Cl 2p3/2 at 207.39 eV in HCl gas (as given by Beach, 1985); Al 2p3/2 at 72.7 eV from the Fermi level in aluminium (as given by Preobrajenski et al., 2021), with HSE06 made to match r²SCAN on AlCl3 gas instead; O 1s at 539.9 eV in H2O gas (as given by Ozaki et al., 2016). ", "known_errors": "Our lab check was on OH, water and small molecules on oxides, half of them on TiO₂. r²SCAN missed 14 measured shifts between two lines of one element in one sample by 0.30 eV on average, or 11% of their mean size (HSE06 by 0.31 eV and PBEsol by 0.29 eV), and by 1.1 at most, and had the right sign in 14 of the 14 of 0.2 eV or more. It missed 4 distances between lines of unlike elements by 0.34 eV on average, or 0.16% (HSE06 by 0.26 eV and PBEsol by 0.53 eV), and by 0.5 at most. That met our own marks. It had no case like this one, with such a species on this sort of substrate, so these values' errors may be larger. The scale of Al is set in a metallic crystal, and carries over to other materials less well. On such scales r²SCAN's binding energies of gases were off from measurements by -0.1 to +0.1 eV for Sn, -1.2 to -0.3 eV for Ti, -1.1 to -0.3 eV for Cr, +0.3 to +0.4 eV for Fe and +0.2 to +0.9 eV for Co (at most 0.3%), and no other element was tested. A distance between such a line and another element's has that error too, and shifts between like compounds should be surer. On the molecules by which we chose the PAW files, r²SCAN's shifts differed on average from those of all-electron PySCF, whose whole core relaxes, by 0.18 eV for Si (7%; 6 molecules; 0.11 eV in the final-state part alone), 0.09 eV for Cl (3%; 7 molecules; 0.03 eV in the final-state part alone), 0.15 eV for Al (6%; 6 molecules; 0.09 eV in the final-state part alone) and 0.03 eV for O (2%; 8 molecules; 0.05 eV in the final-state part alone). In tests on a few insulators and semiconductors, a line moved by 0.03 eV on average and 0.16 at most with the holes twice as far apart, at the same coverage (21 holes, in PBEsol); by 0.03 eV on average and 0.10 at most with a thicker slab (9 holes, in PBEsol); by 0.01 eV on average and 0.08 at most with a finer k-mesh (15 holes, in PBEsol); by 0.03 eV on average and 0.13 at most with a cutoff of 600 eV and exact projectors (9 holes, in r²SCAN). Between our thin slabs of one compound, the distance of the substrate's own lines from each other varies by up to about 0.4 eV (0.7 in SrTiO₃). No shift of a surface species from a free molecule was checked against measurements, and such a one also has the error of the face's vacuum level. The lines are for this coverage, and include the field of the species in the other cells. In three PBEsol tests outside metals, a quarter of the coverage moved a line by 0.14 to 0.37 eV, or 14 to 27% of the species' change to the vacuum level. A line also depends on its structure: bonds 0.02 Å shorter moved one molecule's Hf 4f by 0.22 eV.", "substrate": {"about": "Its own lines are of a hole on one atom near the clean slab's middle, which is only 4 Å under its outermost atoms, moved by their initial-state shifts to the mean of that element's atoms there.", "binding_energy_eV": {"Al 2p3/2": {"r²SCAN": 80.01, "HSE06": 79.96, "PBEsol": 79.77}, "O 1s": {"r²SCAN": 536.87, "HSE06": 536.83, "PBEsol": 536.89}}, "standard_deviation_of_those_atoms'_levels_in_r²SCAN_eV": {"Al": 0.31, "O": 0.49}, "electronic_permittivity_in_the_slab's_middle_in_r²SCAN": 2.8, "change_of_the_vacuum_level_from_the_clean_face's_in_r²SCAN_eV": -0.44}, "lines": [{"line": "Si 2p3/2", "atom": "Si1", "which_is": "Si in SiH2Cl2, bonded to 2 H and 2 Cl", "atoms_like_it_with_itself": 1, "bond_lengths_ang": {"H": [1.47, 1.47], "Cl": [2.03, 2.11]}, "height_over_the_clean_face's_outermost_heavy_atom_ang": 2.0, "binding_energy_eV": {"r²SCAN": 108.8, "HSE06": 108.87, "PBEsol": 108.59}, "shifts": [{"from": "free SiH2Cl2's Si bonded to 2 H and 2 Cl", "eV": {"r²SCAN": -0.05, "HSE06": -0.01, "PBEsol": -0.15}, "initial-state_part_in_r²SCAN_eV": 0.88, "final-state_part_in_r²SCAN_eV": -0.93}], "in_r²SCAN": {"bader_charge_without_and_with_the_hole_e": [2.73, 1.93], "species'_gain_of_bader_electrons_with_the_hole": 0.12, "correction_for_the_hole's_images_already_included_eV": 3.16}}, {"line": "Cl 2p3/2", "atom": "Cl2", "which_is": "Cl in SiH2Cl2, bonded to Si, and to Al of the surface", "atoms_like_it_with_itself": 1, "bond_lengths_ang": {"Si": [2.11], "surface Al": [2.48]}, "height_over_the_clean_face's_outermost_heavy_atom_ang": 1.8, "binding_energy_eV": {"r²SCAN": 206.82, "HSE06": 206.82, "PBEsol": 206.71}, "shifts": [{"from": "free SiH2Cl2's Cl bonded to Si", "eV": {"r²SCAN": 0.37, "HSE06": 0.38, "PBEsol": 0.26}, "initial-state_part_in_r²SCAN_eV": 1.46, "final-state_part_in_r²SCAN_eV": -1.09}], "in_r²SCAN": {"bader_charge_without_and_with_the_hole_e": [-0.78, -0.03], "species'_gain_of_bader_electrons_with_the_hole": 0.11, "correction_for_the_hole's_images_already_included_eV": 3.12}}, {"line": "Cl 2p3/2", "atom": "Cl3", "which_is": "Cl in SiH2Cl2, bonded to Si", "atoms_like_it_with_itself": 1, "bond_lengths_ang": {"Si": [2.03]}, "height_over_the_clean_face's_outermost_heavy_atom_ang": 3.7, "binding_energy_eV": {"r²SCAN": 206.44, "HSE06": 206.45, "PBEsol": 206.35}, "shifts": [{"from": "free SiH2Cl2's Cl bonded to Si", "eV": {"r²SCAN": -0.02, "HSE06": 0.01, "PBEsol": -0.11}, "initial-state_part_in_r²SCAN_eV": 0.75, "final-state_part_in_r²SCAN_eV": -0.77}], "in_r²SCAN": {"bader_charge_without_and_with_the_hole_e": [-0.74, 0.05], "species'_gain_of_bader_electrons_with_the_hole": 0.09, "correction_for_the_hole's_images_already_included_eV": 3.3}}, {"line": "Al 2p3/2", "atom": "Al4", "which_is": "surface Al bonded to 3 O, and to Cl of the species", "atoms_like_it_with_itself": 1, "bond_lengths_ang": {"O": [1.68, 1.69, 1.79], "species Cl": [2.48]}, "height_over_the_clean_face's_outermost_heavy_atom_ang": -0.3, "binding_energy_eV": {"r²SCAN": 79.69, "HSE06": 79.67, "PBEsol": 79.5}, "shifts": [{"from": "the substrate's own line", "eV": {"r²SCAN": -0.32, "HSE06": -0.29, "PBEsol": -0.27}, "initial-state_part_in_r²SCAN_eV": -0.59, "final-state_part_in_r²SCAN_eV": 0.27}], "in_r²SCAN": {"bader_charge_without_and_with_the_hole_e": [2.45, 2.86], "correction_for_the_hole's_images_already_included_eV": 2.84}}], "agreement_of_the_functionals": {"shifts_whose_sign_they_agree_on": 2, "shifts_whose_sign_they_disagree_on": 0, "other_shifts_within_0.1_eV_of_zero_in_one_or_more": 2, "their_mean_span": "0.11 eV, or 56% of the shifts' mean size"}, "clean_face's_top_atoms'_binding_energies_in_r²SCAN_eV": ["Al bonded to 4 O, 1.8 Å deep: 80.06", "Al bonded to 5 O, 0.9 Å deep: 79.80", "Al bonded to 5 O, 2.2 Å deep: 80.39", "Al bonded to 3 O, 0.5 Å deep: 79.98"], "structure": {"about": "In Å, with z along the outward normal. The atoms with lines are numbered, and the rest of the species and the slab's nearest atoms follow.", "cell_ang": [[10.363, 0.0, 0.0], [-0.074, 10.699, 0.0], [0.0, 0.0, 24.0]], "atoms": ["Si1 0.00 0.00 0.00", "Cl2 0.92 1.89 -0.18", "Cl3 0.76 -0.80 1.71", "Al4 -0.06 2.71 -2.31", "H -1.44 0.23 0.16", "H 0.44 -0.79 -1.16", "O -1.71 2.57 -2.00", "O 1.04 3.95 -2.62", "O 0.58 1.37 -3.31", "O -1.79 0.02 -2.69", "O -0.13 -1.32 -3.94", "Al -2.76 1.53 -2.97", "Al -0.60 0.44 -4.24", "Al 2.26 1.18 -3.73", "Al -1.77 -1.58 -3.27", "O -1.97 1.62 -4.62", "Al 2.56 4.17 -3.37", "O 2.82 -0.34 -3.25", "O -0.02 3.14 -5.62", "O -1.94 4.85 -4.34", "Al -0.39 4.82 -5.19", "O 3.40 2.50 -3.22"]}, "run_times": ["the ground state of a slab in VASP, in PBEsol and then r²SCAN and then HSE06, with its answer to a field (104 atoms): 940 s on 16 vCPUs (AMD EPYC).", "a core hole of a slab in VASP, in PBEsol and then r²SCAN and then HSE06, 4 runs (104 atoms): 445 to 746 s each on 16 vCPUs (AMD EPYC, Intel Xeon)."]}